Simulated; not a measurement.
{"formula": "Ag3Cr(PO4)2", "space_group": "C2/m", "property": "lattice thermal conductivity", "of": {"temperature_K": 300}, "method": {"name": "harmonic phonons by finite displacements in r²SCAN+U", "program": "Our DFT code for the forces and phonopy 4.13 for the interpolation, with our own scripts for the force constants and sums", "known_error": "In our tests of r²SCAN, 11 of 136 crystals with a measured structure had an imaginary mode, and in 7 crystals whose lowest mode was at 20i to 73i cm⁻¹, VASP's lay within 9 cm⁻¹ of it."}, "notes": ["Its magnetic state has less symmetry than its space group, as has any distortion that comes with it, which can split modes, and where it makes two kinds of one named point, the softer is listed.", "Wavevectors q are in the reciprocal axes of the conventional cell.", "The remaining notes are on the crystal's structure and ground state.", "In our tests on oxides, the gap in r²SCAN with a U missed measured ones by 0.5 eV on average, and was about as often too wide as too narrow.", "r²SCAN+U can choose the wrong magnetic order, or give one to a crystal that really has none."], "values": {"conductivity_W_per_m_K": null}, "structure": {"cell": {"a": 8.503, "b": 5.314, "c": 7.382, "beta": 95.52}, "sites": [["Ag", "2a", 0, 0, 0], ["Ag", "4i", 0.3463, 0, 0.8354], ["Cr", "2c", 0, 0, 0.5], ["P", "4i", 0.3355, 0, 0.3034], ["O", "4i", 0.2239, 0, 0.4514], ["O", "4i", 0.2454, 0, 0.1117], ["O", "8j", 0.0549, 0.265, 0.6864]], "relaxed_in": "r²SCAN+U (U = 1 eV on Cr)", "starting_structure": "a guess, made by putting other elements into another crystal's structure, and relaxing or resizing it with learned potentials"}, "ground_state": {"method": "r²SCAN+U", "program": "our DFT code", "energy_above_hull_meV_per_atom": 3, "magnetic_order": "antiferromagnetic"}, "notes_on_the_results": {"notes": ["No conductivity was calculated, since the Boltzmann equation needs every phonon to be real.", "There are imaginary modes at 8 of the 8 wavevectors that were calculated. The lowest calculated mode is 84i cm⁻¹ at the zone-boundary point q = (1, 0, 0). It has 98% of its kinetic energy on O. O moves furthest. So the crystal would distort at 0 K, unless zero-point motion prevents it. Heat can make such a structure stable, which harmonic phonons can't show."]}, "run_times": {"this_property": ["Our DFT code, r²SCAN+U single point, 207 runs (spin-polarised): from 38 s (28 atoms, 72 k-points) to 4.4 min (56 atoms, 36 k-points) on 16 vCPUs, summing to 6.5 h.", "Our DFT code, PBEsol+U single point, 2 runs (28 atoms, spin-polarised): 23 s (36 k-points) and 69 s (144 k-points) on 16 vCPUs (Intel Xeon).", "Our DFT code, PBEsol+U relaxation, 2 runs (28 atoms, 36 k-points, spin-polarised): 13 s (3 steps) and 68 s (10 steps) on 16 vCPUs (Intel Xeon).", "Our DFT code, PBEsol+U single point with band energies, 2 runs (28 atoms, 144 k-points, spin-polarised): 61 s (bands at 150 k-points) and 91 s (bands at 60 k-points) on 16 vCPUs (Intel Xeon).", "Our DFT code, PBEsol+U DFPT permittivity and Born charges with their ground state (28 atoms, 54 k-points, further k-points of its own for the field's response, spin-polarised): 2.6 min on 16 vCPUs (Intel Xeon).", "phonopy, phonon spectrum and thermal properties from given force constants (14 atoms): 7 s on 4 vCPUs (AMD EPYC).", "phonopy, phonon density of states from given force constants (14 atoms): 4 s on 4 vCPUs (AMD EPYC).", "Together these used 106 vCPU-hours."]}}